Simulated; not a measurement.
{"material": "amorphous TiO₂ on GaN", "family": "amorphous insulators on GaN and silicon carbide", "design": {"channel": "GaN", "host": "Ti", "guest": null, "share": 0.4, "nitrogen": 0}, "what": "one cell of amorphous TiO₂", "formula": "Ti35O70", "method": "Quenched from the melt with the learned potential PET-MAD, which also gave the vibrations, and relaxed with its cell in r²SCAN (our DFT code). The gap with vibrations is from one snapshot, so its difference from the gap at rest is noisy. A gap is at Γ. It passes over one filled level for every 20 anions, and up to as many empty ones that are spread over fewer than ten atoms. The number of empty levels that are passed over is 0 in r²SCAN, 0 in HSE06, and in dielectric-dependent PBE0 0 at rest and 1 in the snapshot. So those four gaps may not all end on the same level. With no empty level passed over in each, and the same filled ones, the gaps would be 3.27, 4.44, 4.93 and 4.49 eV. Our DFT code is version 0.2.0, and VASP is version 6.6.1, in our patched build r10. PET-MAD gives forces in two ways, as the gradient of its energy and by a quicker direct prediction, which needn't agree with it. This cell was quenched with the gradient, and the glasses in the method's own check against measurements with the direct forces. The optical permittivity is from r²SCAN in VASP.", "check_against_measurements": {"summary": "Barriers for holes were compared with 18 photoemission values from three groups, mostly of simple oxides on GaN. A change of insulator within one group's values was 0.63 eV off, against 1.03 eV for predicting no change, but among the metal oxides alone it was hardly better than predicting no change. Barriers for electrons failed the same check (1.6 eV off, no better than no change), and oxynitrides, the interface's own dipole and the other properties are unchecked.", "properties": {"barrier for holes": {"bar": "missed, with an error in a change of 0.63 eV, where 0.5 was allowed and predicting no change gives 1.03", "least_change_taken_as_resolved": "0.65 eV"}}, "failed": {"barrier for electrons": "an error in a change of 1.63 eV, against a bar of 0.50 and 1.60 for predicting no change"}}, "known_limit": "Against 12 measured cases on GaN and SiC, ten of this method's conduction edges were within about 0.8 eV, as often high as low. MgO's was about 3 eV too low, and that of an oxide of Al and Ti 1.5 eV too high. So a change in the barrier for electrons between insulators was no better than predicting none.", "caveats": ["By our own rule, a cell is partly crystallised if its cations' strongest Bragg peak is over half a perfect crystal's. Glassy ones have 0.15 to 0.4 of it, and some lie between.", "The hybrid's gaps of these glasses can miss those of real films by about 2 eV either way. Silica's is 9.9 eV against a measured 8.9 (Afanas'ev and Stesmans, 2000), and MgO's barriers on GaN are 2.3 eV for holes and 0.1 for electrons, against a measured 1.2 and 2.8 (Supardan and colleagues, 2019)."], "quench_ps": 13.8, "partly_crystallised": false, "density_g_cm3": 3.219, "optical_permittivity_zz": 4.528, "gap_ev": {"r2scan": 3.267, "hse06": 4.442, "dielectric_dependent_pbe0": 4.928, "dielectric_dependent_pbe0_with_vibrations": 4.706}, "cations": {"Ti": {"anions_around": 5.286, "median_bond_angstrom": 1.906}}, "largest_force_left_ev_angstrom": 0.057, "structure_from_learned_potential": {"lattice_angstrom": [[11.49, 0.0, 0.0], [0.0, 11.49, 0.0], [0.0, 0.0, 11.49]], "sites_fractional": [["O", 0.2965, 0.3842, 0.2198], ["O", 0.5253, 0.8354, 0.1331], ["O", 0.7694, 0.1894, 0.3199], ["O", 0.5596, 0.7767, 0.7228], ["O", 0.0847, 0.7364, 0.5043], ["O", 0.8098, 0.7802, 0.823], ["Ti", 0.0549, 0.0702, 0.8691], ["Ti", 0.7287, 0.3474, 0.8225], ["Ti", 0.4147, 0.465, 0.6588], ["Ti", 0.4078, 0.7188, 0.1183], ["Ti", 0.103, 0.5274, 0.9383], ["Ti", 0.5367, 0.5104, 0.2327], ["Ti", 0.8457, 0.3245, 0.3491], ["O", 0.7352, 0.3866, 0.4455], ["O", 0.4379, 0.1254, 0.8517], ["O", 0.7879, 0.5656, 0.0942], ["Ti", 0.9224, 0.8414, 0.1967], ["O", 0.6576, 0.4579, 0.9189], ["O", 0.9386, 0.6442, 0.6888], ["Ti", 0.2999, 0.5059, 0.3479], ["O", 0.4708, 0.5295, 0.7931], ["O", 0.6405, 0.577, 0.3347], ["Ti", 0.186, 0.3228, 0.7663], ["Ti", 0.2106, 0.2439, 0.2141], ["O", 0.5187, 0.0343, 0.6351], ["O", 0.1939, 0.0132, 0.9712], ["O", 0.3228, 0.3418, 0.7064], ["O", 0.8312, 0.8092, 0.069], ["O", 0.8539, 0.9572, 0.281], ["O", 0.2253, 0.0786, 0.2271], ["Ti", 0.608, 0.4723, 0.4719], ["Ti", 0.5026, 0.7233, 0.5857], ["O", 0.859, 0.6501, 0.4507], ["Ti", 0.2371, 0.784, 0.4639], ["O", 0.3746, 0.8362, 0.5431], ["O", 0.5895, 0.9585, 0.911], ["O", 0.6385, 0.7107, 0.943], ["O", 0.0702, 0.2736, 0.1642], ["Ti", 0.9387, 0.7422, 0.5605], ["O", 0.8414, 0.3229, 0.1609], ["O", 0.6421, 0.0523, 0.1538], ["O", 0.0066, 0.9192, 0.8836], ["O", 0.2011, 0.5479, 0.0609], ["Ti", 0.9543, 0.2909, 0.0532], ["O", 0.0562, 0.9125, 0.1439], ["O", 0.284, 0.8162, 0.1372], ["O", 0.5727, 0.8106, 0.4617], ["Ti", 0.7068, 0.7189, 0.4132], ["O", 0.7333, 0.7584, 0.264], ["O", 0.2073, 0.9033, 0.3696], ["Ti", 0.5381, 0.9747, 0.0671], ["O", 0.4452, 0.4553, 0.0172], ["O", 0.6503, 0.216, 0.7772], ["Ti", 0.7157, 0.7033, 0.1027], ["O", 0.3689, 0.0594, 0.4438], ["O", 0.386, 0.5864, 0.2174], ["O", 0.9918, 0.4319, 0.9933], ["O", 0.0477, 0.6717, 0.8988], ["O", 0.2772, 0.66, 0.3845], ["O", 0.6082, 0.0221, 0.4028], ["Ti", 0.9897, 0.5797, 0.3568], ["O", 0.3947, 0.6082, 0.5892], ["O", 0.3912, 0.0309, 0.0636], ["O", 0.0955, 0.2961, 0.6214], ["O", 0.5658, 0.6217, 0.1167], ["O", 0.6309, 0.6186, 0.5443], ["Ti", 0.7371, 0.417, 0.0687], ["Ti", 0.2041, 0.9493, 0.1221], ["Ti", 0.963, 0.4866, 0.6697], ["Ti", 0.7217, 0.0471, 0.293], ["O", 0.223, 0.4037, 0.9074], ["O", 0.0821, 0.4664, 0.7696], ["Ti", 0.5199, 0.5756, 0.9332], ["Ti", 0.3157, 0.1259, 0.9509], ["O", 0.4035, 0.6832, 0.9679], ["Ti", 0.574, 0.0787, 0.7764], ["O", 0.9676, 0.2736, 0.4406], ["Ti", 0.1274, 0.371, 0.4681], ["O", 0.7153, 0.9741, 0.7366], ["O", 0.1325, 0.482, 0.3391], ["O", 0.8343, 0.4047, 0.7166], ["Ti", 0.3009, 0.4218, 0.0531], ["O", 0.0141, 0.4911, 0.5196], ["O", 0.7984, 0.8399, 0.5275], ["Ti", 0.8321, 0.9601, 0.6305], ["O", 0.5426, 0.4017, 0.601], ["O", 0.4687, 0.4515, 0.3753], ["O", 0.1928, 0.2371, 0.3773], ["O", 0.9647, 0.868, 0.6678], ["O", 0.1902, 0.1764, 0.8331], ["O", 0.9811, 0.1536, 0.9742], ["Ti", 0.6601, 0.8264, 0.8325], ["O", 0.986, 0.1071, 0.7268], ["O", 0.8056, 0.305, 0.9508], ["O", 0.9847, 0.7084, 0.2629], ["Ti", 0.4923, 0.9704, 0.4943], ["Ti", 0.9995, 0.1579, 0.5716], ["Ti", 0.2222, 0.0634, 0.3973], ["O", 0.8578, 0.0834, 0.5407], ["O", 0.11, 0.0667, 0.514], ["O", 0.2717, 0.4295, 0.4964], ["O", 0.2899, 0.2454, 0.0553], ["O", 0.9013, 0.4742, 0.2999], ["O", 0.6181, 0.3902, 0.1651], ["Ti", 0.964, 0.7833, 0.8212]]}, "structure_after_r2scan": {"lattice_angstrom": [[11.107, -0.056, -0.454], [-0.056, 11.619, 0.001], [-0.454, 0.001, 11.191]], "sites_fractional": [["O", 0.3205, 0.3941, 0.2218], ["O", 0.5223, 0.8039, 0.1239], ["O", 0.7677, 0.1872, 0.3083], ["O", 0.5672, 0.7965, 0.7071], ["O", 0.1013, 0.7824, 0.5176], ["O", 0.8106, 0.7631, 0.8257], ["Ti", 0.0481, 0.0767, 0.8787], ["Ti", 0.7092, 0.368, 0.7905], ["Ti", 0.4117, 0.4614, 0.6365], ["Ti", 0.3749, 0.6907, 0.1018], ["Ti", 0.1047, 0.5395, 0.9486], ["Ti", 0.5364, 0.5004, 0.2412], ["Ti", 0.8449, 0.3243, 0.3318], ["O", 0.7483, 0.3781, 0.445], ["O", 0.446, 0.1296, 0.8729], ["O", 0.7606, 0.5728, 0.0943], ["Ti", 0.9014, 0.835, 0.2033], ["O", 0.6336, 0.4674, 0.891], ["O", 0.9608, 0.6589, 0.6942], ["Ti", 0.3088, 0.5089, 0.3612], ["O", 0.4571, 0.5881, 0.733], ["O", 0.6505, 0.5695, 0.3406], ["Ti", 0.1805, 0.3226, 0.7769], ["Ti", 0.223, 0.2527, 0.2197], ["O", 0.5006, 0.0269, 0.6585], ["O", 0.1837, 0.0164, 0.9871], ["O", 0.3212, 0.3711, 0.7359], ["O", 0.7898, 0.8177, 0.0696], ["O", 0.8711, 0.95, 0.3045], ["O", 0.2183, 0.0875, 0.2222], ["Ti", 0.6259, 0.4653, 0.4831], ["Ti", 0.5094, 0.7017, 0.5813], ["O", 0.88, 0.6486, 0.4606], ["Ti", 0.2333, 0.7847, 0.436], ["O", 0.374, 0.8135, 0.5306], ["O", 0.6015, 0.9595, 0.9227], ["O", 0.6165, 0.7108, 0.9308], ["O", 0.078, 0.2848, 0.1589], ["Ti", 0.953, 0.7601, 0.5657], ["O", 0.8347, 0.3296, 0.1466], ["O", 0.6434, 0.0111, 0.1997], ["O", 0.9767, 0.9362, 0.9023], ["O", 0.24, 0.5586, 0.0619], ["Ti", 0.9522, 0.3192, 0.0436], ["O", 0.0362, 0.9016, 0.1387], ["O", 0.2734, 0.805, 0.1301], ["O", 0.5747, 0.7959, 0.4618], ["Ti", 0.7173, 0.7164, 0.426], ["O", 0.736, 0.7557, 0.2714], ["O", 0.2069, 0.9046, 0.3324], ["Ti", 0.5461, 0.9526, 0.0813], ["O", 0.4188, 0.4528, 0.9496], ["O", 0.6536, 0.2189, 0.7731], ["Ti", 0.6772, 0.709, 0.1072], ["O", 0.3811, 0.0409, 0.4401], ["O", 0.3983, 0.6019, 0.2582], ["O", 0.9879, 0.4749, 0.0227], ["O", 0.0656, 0.6882, 0.916], ["O", 0.2099, 0.6411, 0.3755], ["O", 0.6278, 0.0147, 0.4509], ["Ti", 0.0072, 0.5789, 0.3575], ["O", 0.4142, 0.5794, 0.5111], ["O", 0.3996, 0.015, 0.0778], ["O", 0.0998, 0.2834, 0.6258], ["O", 0.5294, 0.5966, 0.0943], ["O", 0.6543, 0.6161, 0.5572], ["Ti", 0.7173, 0.4305, 0.0488], ["Ti", 0.189, 0.938, 0.1413], ["Ti", 0.9595, 0.5059, 0.6611], ["Ti", 0.7415, 0.0398, 0.3383], ["O", 0.1811, 0.3799, 0.9397], ["O", 0.0742, 0.4695, 0.7777], ["Ti", 0.4949, 0.5907, 0.9017], ["Ti", 0.3215, 0.1175, 0.9671], ["O", 0.3757, 0.6868, 0.9387], ["Ti", 0.5768, 0.0824, 0.7932], ["O", 0.9778, 0.2669, 0.4262], ["Ti", 0.1307, 0.3609, 0.4665], ["O", 0.7265, 0.9815, 0.7429], ["O", 0.1389, 0.4504, 0.3323], ["O", 0.8205, 0.4296, 0.6919], ["Ti", 0.3118, 0.4101, 0.0451], ["O", 0.0385, 0.4909, 0.5225], ["O", 0.8065, 0.8418, 0.5306], ["Ti", 0.843, 0.9756, 0.6413], ["O", 0.5619, 0.4043, 0.6278], ["O", 0.4943, 0.4206, 0.3795], ["O", 0.2139, 0.2305, 0.3847], ["O", 0.9749, 0.8762, 0.6869], ["O", 0.1933, 0.1727, 0.8365], ["O", 0.9769, 0.1824, 0.9574], ["Ti", 0.6665, 0.8318, 0.8355], ["O", 0.9725, 0.0933, 0.713], ["O", 0.809, 0.3442, 0.9261], ["O", 0.9818, 0.7063, 0.2635], ["Ti", 0.5007, 0.9538, 0.5148], ["Ti", 0.0046, 0.1502, 0.559], ["Ti", 0.2278, 0.0622, 0.3916], ["O", 0.8558, 0.0763, 0.5147], ["O", 0.1155, 0.0584, 0.5068], ["O", 0.287, 0.4127, 0.5084], ["O", 0.3132, 0.239, 0.0701], ["O", 0.9058, 0.4768, 0.3006], ["O", 0.6034, 0.3891, 0.1479], ["Ti", 0.967, 0.7943, 0.8366]]}, "run_times": ["r²SCAN and HSE06 on the channel's crystal in our DFT code (4 atoms): 11 s on 16 vCPUs (Intel Xeon).", "melt and quench of the insulator on the channel with PET-MAD, 10 runs (285 atoms): 638 to 1,809 s each on 16 vCPUs (AMD EPYC, Intel Xeon).", "r²SCAN relaxation of the stack in our DFT code, 10 runs (375 atoms): 425 to 1,626 s each on 16 vCPUs (AMD EPYC, Intel Xeon).", "melt, quench and vibrations of the glass with PET-MAD, on its energy's gradient, 6 runs (105 atoms): 2,261 to 3,244 s each on 4 vCPUs (Intel Xeon).", "r²SCAN relaxation of the glass in our DFT code, 6 runs (105 atoms): 160 to 539 s each on 16 vCPUs (AMD EPYC).", "levels of the glass in our DFT code, once with HSE06 and twice with dielectric-dependent PBE0, 6 runs (105 atoms): 272 to 1,364 s each on 16 vCPUs (AMD EPYC, Intel Xeon)."]}